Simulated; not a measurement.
{"formula": "Sr2MgUO6", "space_group": "P2_1/c", "property": "electric field gradients and quadrupole couplings", "method": {"name": "r²SCAN", "program": "dft", "known_error": "In our tests on 74 crystals, 83 quadrupole couplings of various elements lay typically 10% from the measured ones, and within 25% four times in five, though small ones can be far off."}, "notes": ["The gradients are for atoms at rest. Vzz is the tensor's principal value of largest size. A coupling is the size of eQVzz/h, for the isotope's tabulated quadrupole moment Q (Stone, IAEA, INDC(NDS)-0833, 2021). A site's number counts its element's sites in the structure's order. The gradients are calculated with harder PAW data than usual, which can change the gradients at elements other than U by about a tenth.", "Spin–orbit coupling is left out, which can move the gradients at and beside U. In our tests it moved some heavy elements' by next to nothing, and Bi's in Bi₂Se₃ by over half.", "The remaining notes are on the crystal's structure and ground state.", "Where empty 5f levels set the gap, that in r²SCAN can be far narrower than a hybrid functional's, and we haven't tested it against measurement.", "With spin–orbit coupling a gap in r²SCAN is usually too narrow, so it needn't be nearer the real one than the gap without."], "caution": "Some of these results are doubtful; see the notes after them.", "structure": {"cell": {"a": 5.789, "b": 5.823, "c": 10.009, "beta": 125.16}, "sites": [["Sr", "4e", 0.2412, 0.0332, 0.7487], ["Mg", "2a", 0, 0, 0], ["U", "2d", 0.5, 0, 0.5], ["O", "4e", 0.1779, 0.2122, 0.462], ["O", "4e", 0.2468, 0.7167, 0.4592], ["O", "4e", 0.3268, 0.0186, 0.2518]], "relaxed_in": "r²SCAN", "starting_structure": "a calculated one from the Materials Project"}, "values": {"sites": {"Sr": {"Vzz_1e21_V_per_m2": -4.45, "asymmetry": 0.48, "isotope": "87Sr", "quadrupole_coupling_size_MHz": 32.8, "highest_NQR_line_MHz": 5.37}, "Mg": {"Vzz_1e21_V_per_m2": 0.118, "asymmetry": 0.26, "isotope": "25Mg", "quadrupole_coupling_size_MHz": 0.568, "highest_NQR_line_MHz": 0.168}, "U": {"Vzz_1e21_V_per_m2": 6.41, "asymmetry": 0.97}, "O1": {"Vzz_1e21_V_per_m2": -0.95, "asymmetry": 0.52, "isotope": "17O", "quadrupole_coupling_size_MHz": 0.591, "highest_NQR_line_MHz": 0.169}, "O2": {"Vzz_1e21_V_per_m2": -0.95, "asymmetry": 0.6, "isotope": "17O", "quadrupole_coupling_size_MHz": 0.586, "highest_NQR_line_MHz": 0.166}, "O3": {"Vzz_1e21_V_per_m2": 0.79, "asymmetry": 0.95, "isotope": "17O", "quadrupole_coupling_size_MHz": 0.488, "highest_NQR_line_MHz": 0.13}}}, "ground_state": {"method": "r²SCAN", "program": "dft", "energy_above_hull_meV_per_atom": 9, "magnetic_order": "none"}, "notes_on_the_results": {"notes": ["Where the asymmetry is near 1, Vzz's sign and axis say little."]}, "run_times": {"this_property": ["r²SCAN single point with electric field gradients (20 atoms, 150 k-points, 800 eV cutoff): 22 s on 16 vCPUs (AMD EPYC)."]}}